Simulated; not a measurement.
{"formula": "Li3FeO2F2", "space_group": "P2/c", "property": "band gap", "method": {"name": "HSE06, without phonons or spin–orbit coupling", "program": "dft", "known_error": "In our tests on 44 magnetic insulators of 3d metals, HSE06 missed the measured gap, mostly an edge of absorption, by 0.7 eV on average, and was usually too wide."}, "notes": ["Whether the gap is direct is judged in the zone of the magnetic cell, which is twice as large as the crystal's primitive cell and folds its bands.", "Excitations within a partly filled d shell can absorb light far below this gap.", "The remaining notes are on the crystal's structure and ground state.", "r²SCAN+U can choose the wrong magnetic order, or give one to a crystal that really has none."], "structure": {"cell": {"a": 5.027, "b": 5.847, "c": 5.051, "beta": 108.83}, "sites": [["Li", "2e", 0, 0.1169, 0.25], ["Li", "2e", 0, 0.64, 0.25], ["Li", "2f", 0.5, 0.3735, 0.25], ["Fe", "2f", 0.5, 0.9001, 0.25], ["O", "4g", 0.2652, 0.1241, 0.9938], ["F", "4g", 0.2525, 0.3784, 0.5092]], "relaxed_in": "r²SCAN+U (U = 2.5 eV on Fe)", "starting_structure": "a calculated one from the Materials Project"}, "values": {"band_gap_eV": 3.6, "gap_type": "indirect", "least_direct_gap_eV": 3.64, "sizes_of_the_largest_moments_within_atomic_spheres_μB": {"Fe": 3.95, "O": 0.29}}, "ground_state": {"method": "r²SCAN+U", "program": "dft", "energy_above_hull_meV_per_atom": 83, "band_gap_eV": 2.52, "magnetic_order": "antiferromagnetic"}, "run_times": {"this_property": ["HSE06 single point with band energies (32 atoms, 36 k-points, bands at 7 k-points, spin-polarised): 2.3 min on 16 vCPUs (Intel Xeon)."]}}